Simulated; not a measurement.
{"formula": "LuPd3", "space_group": "Pm-3m", "property": "relaxed structure and ground state", "method": {"name": "PBE0", "program": "dft", "in_general": "The crystal is relaxed with density functional theory in a plane-wave PAW code, using PBE0, a hybrid functional with a quarter of exact exchange, with spin. DFT starts from a learned potential's guess (PET-MAD or PET-OMat) where that lies near the starting structure, and from the starting structure too where the guess goes far. A few collinear magnetic orders are tried wherever a moment survives, and the relaxation keeps the starting symmetry unless such an order lowers it. All this is at 0 K, for perfectly ordered crystals, without zero-point energy, spin–orbit coupling, a Hubbard U or long-range dispersion forces. Here r²SCAN relaxes each crystal first and searches its magnetic orders. PBE0 then relaxes it again on a coarser k-mesh, and its energy is corrected to the usual mesh by the change that r²SCAN shows between the two. In HSE06, where we tested it, that leaves an error of about 2 meV per atom in an insulator, and up to 20 in a metal. Where both functionals give a crystal no moments and a gap of over 0.15 eV, and r²SCAN shows that the coarser mesh displaces its structure, that is corrected in the same way."}, "notes": ["PBE0 began from r²SCAN's result, and ran on a coarser k-mesh. Its energy is corrected to the usual mesh by the change that r²SCAN shows between the two, which in a metal leaves it uncertain by 5 to 20 meV per atom."], "values": {"volume_Å3_per_atom": 16.79, "density_g_per_cm3": 12.22, "formation_energy_eV_per_atom": -1.062, "band_gap_eV": 0.0, "magnetic_order": "none"}, "structure": {"cell": {"a": 4.065}, "sites": [["Lu", "1a", 0, 0, 0], ["Pd", "3c", 0, 0.5, 0.5]], "relaxed_in": "PBE0", "starting_structure": "a measured one from the Crystallography Open Database", "before_relaxation": {"space_group": "Pm-3m", "cell": {"a": 4.029}, "sites": [["Lu", "1a", 0, 0, 0], ["Pd", "3c", 0, 0.5, 0.5]]}}, "measured": ["Measured at an unlisted temperature: a = 4.029 Å (Erdmann and Keller, Journal of Solid State Chemistry 7, 40, 1973; COD 1523562). The relaxed volume is 2.7% larger."], "notes_on_the_results": {"notes": ["Relaxed LuPd₃: space group Pm-3m, 4 atoms in the primitive cell, 16.79 Å³ per atom, 12.22 g/cm³", "Neighbours: Lu has 12 Pd at 2.87 Å [cuboctahedron]. Pd has 4 Lu at 2.87 Å and 8 Pd at 2.87 Å [cuboctahedron].", "Formation energy: −1.062 eV per atom, from hcp Lu (space group P6_3/mmc, ferromagnetic in the lowest state that our search found in PBE0, unlike the real metal) and fcc Pd (space group Fm-3m, ferromagnetic in the lowest state that our search found in PBE0, unlike the real metal).", "Magnetism: no moments. No lower state with moments came from a search in r²SCAN, or from a start with high spins in PBE0.", "r²SCAN had relaxed the crystal to 16.60 Å³ per atom.", "Band gap (PBE0): none, so it is a metal."]}, "run_times": {"this_calculation": ["r²SCAN single point, 6 runs (4 atoms): from 3 s (500 k-points, spin-polarised, light settings) to 6 s (3,456 k-points) on 4 vCPUs (AMD EPYC), summing to 22 s.", "r²SCAN relaxation, 2 runs (4 atoms): 4 s (9×9×9 k-mesh, 5 steps) and 13 s (3,456 k-points, 4 steps) on 4 vCPUs (AMD EPYC).", "PBE0 single point, 3 runs (4 atoms, 500 k-points): from 53 s to 2.5 min (spin-polarised) on 16 vCPUs, summing to 4.7 min.", "PBE0 relaxation (4 atoms, 500 k-points, 4 steps): 76 s on 16 vCPUs (AMD EPYC).", "Together these used 97 vCPU-minutes."]}}